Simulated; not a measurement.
{"formula": "Si3N4", "space_group": "P31c", "property": "surface energy and band edges", "of": {"face": "(1 0 -1 0)", "terminations": ["2 Si, with N at 0.26 Å beneath it as cut", "Si, with Si at 0.58 Å and 2 N at 1.00 Å beneath it as cut"]}, "method": {"name": "r²SCAN on a slab, with HSE06 for the band edges that are marked so", "program": "dft", "known_error": "We haven't tested such a face's values against measurement."}, "notes": ["The surface stress is rough: in our test on one face of a metal, it went from 0.8 to 1.9 N/m with the mesh and the thickness.", "The cut breaks 11.5 Si–N (1.73 to 1.74 Å) bonds per nm², for the two new faces together.", "The slab's two sides differ, so its energy and stress are their means, and any pair of numbers is in the order of the terminations.", "The slab is bare and stoichiometric. A learned potential (PET-OMat) chose its cut and starting positions, from which r²SCAN relaxed it, with its middle held. A reconstruction may have been missed.", "The remaining notes are on the crystal's structure and ground state.", "The gap in r²SCAN is typically 20 to 30% too narrow, by our tests."], "caution": "Some of these results are doubtful; see the notes after them.", "structure": {"cell": {"a": 7.752, "c": 5.619}, "sites": [["Si", "6c", 0.082, 0.5125, 0], ["Si", "6c", 0.0863, 0.8328, 0.2922], ["N", "2a", 0, 0, 0.2928], ["N", "2b", "1/3", "2/3", 0.9445], ["N", "6c", 0.0034, 0.6852, 0.0386], ["N", "6c", 0.0455, 0.3902, 0.2727]], "relaxed_in": "r²SCAN", "starting_structure": "a calculated one from the Materials Project", "slab": {"atoms": 84, "thickness_A": 20.1, "surface_cell": {"a": 5.62, "b": 7.75, "gamma": 90.0}}}, "values": {"mean_surface_energy_J_per_m2": 2.86, "ionisation_energy_eV": null, "electron_affinity_eV": null, "mean_tensile_surface_stress_averaged_over_directions_N_per_m": -1.6, "outer_atoms_move_out_from_slab_middle_A": [{"Si": -0.47}, {"Si": -0.49}]}, "measured": ["Measured on Si3N4 (phase not stated): mean surface energy 1.8 J/m² (powder, clean, not oxidised).", "Measured on Si3N4 (phase not stated): mean surface energy 1.8 J/m² (clean powder surface)."], "ground_state": {"method": "r²SCAN", "program": "dft", "energy_above_hull_meV_per_atom": 0, "magnetic_order": "none"}, "notes_on_the_results": {"notes": ["Once relaxed, the slab seems to have an electric field inside, which tilts its levels from one face to the other. So its levels are unreliable, and aren't given as values.", "Relaxing forms new Si–N bonds of 1.75 Å in place of severed ones.", "It moves Si atoms by up to 1.2 Å, so the values are of a face that has rearranged, and may no longer end as it was cut.", "The slab has next to no gap, because its faces have states of their own or charge passes between them. Moments or a larger reconstruction could open a gap and lower the energy."]}, "run_times": {"this_property": ["The learned potential PET-OMat, first guess at the structure, which DFT may not use (28 atoms): 17 s on 4 vCPUs (AMD EPYC).", "The learned potential PET-OMat, screening and relaxations of candidate slabs, 5 runs: from 1.8 min (at most 128 atoms, 1 face) to 6.4 min (at most 128 atoms, 8 faces) on 16 vCPUs, summing to 20 min.", "r²SCAN single point, 18 runs: from 16 s (84 atoms, 9 k-points, cell with vacuum) to 24 min (140 atoms, 42 k-points, cell with vacuum) on 16 vCPUs, summing to 66 min.", "r²SCAN single point, 6 runs: from 11 s (28 atoms, 135 k-points) to 26 s (28 atoms, 48 k-points) on 4 vCPUs (AMD EPYC), summing to 1.7 min.", "r²SCAN relaxation in a fixed cell, 7 runs (cell with vacuum): from 66 s (56 atoms, 9 k-points, 5 steps) to 15 min (84 atoms, 35 k-points, 6 steps) on 16 vCPUs, summing to 37 min.", "r²SCAN single point with band energies, 3 runs (cell with vacuum): from 86 s (84 atoms, 9 k-points, bands at 8 k-points) to 9.7 min (84 atoms, 70 k-points, bands at 29 k-points) on 16 vCPUs, summing to 17 min.", "r²SCAN single point with band energies, 2 runs (28 atoms, bands at 1 k-point): 7 s (24 k-points) and 9 s (36 k-points) on 4 vCPUs (AMD EPYC).", "HSE06 single point with band energies (28 atoms, 24 k-points, bands at 1 k-point): 43 s on 16 vCPUs (AMD EPYC).", "HSE06 single point, 3 runs (cell with vacuum): from 1.8 min (56 atoms, 4 k-points) to 23 min (84 atoms, 6 k-points) on 16 vCPUs, summing to 33 min.", "Together these used 47 vCPU-hours.", "These runs were for 4 cuts of its faces together."]}}